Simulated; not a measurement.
{"material": "amorphous In₀.₆Si₀.₄O₁.₄₆N₀.₁₆ on 4H-SiC", "family": "amorphous insulators on GaN and silicon carbide", "design": {"channel": "4H-SiC", "host": "In", "guest": "Si", "share": 0.4, "nitrogen": 0.1}, "what": "band alignment of amorphous In₀.₆Si₀.₄O₁.₄₆N₀.₁₆ on 4H-SiC(0001)", "method": "The line-up is the mean of 10 stacks in r²SCAN, and the insulator's edges are the median of 5 vibrating cells in dielectric-dependent PBE0. All were quenched with the learned potential PET-MAD. The channel's edges are HSE06's, with spin–orbit coupling. The code is our DFT code, but for the channel's lattice and spin–orbit shift and the permittivity, which are VASP's. The interfaces are abrupt, with no interlayer. A stack has a gap if r²SCAN gives it over 0.3 eV at its one k-point. The others are averaged in, and the barriers are unsound if they are the majority. VASP is version 6.6.1, in our patched build r9 for the channel, and its unpatched build for the permittivity. Stacks and cells of the glass are tested by their structures, with limits of our own, and those that fail are left out of the means. A stack fails if no chain of bonds leads through its insulator, if it holds a molecule of N₂, or if it partly crystallised. A cell of the glass fails for either of the last two reasons, and also counts as partly crystallised if neighbouring cations' bond-order vectors q₆ overlap by over 0.5 on average. One with a bond between two anions is also run in r²SCAN on 2×2×2 k-points, and fails unless it has a gap of at least 0.5 eV there. Any that fail several tests are counted under only one. The method's own check against measurements was made without these tests. In 1 of the 5 cells of the glass that count, the relaxation stopped with a force of over 0.1 eV/Å left. The largest is 0.13 eV/Å. In 1 of the 10 stacks that count, the film has a bond between two anions. In 1 of the 10 stacks that count, a cation is bonded to only a few of the film's anions, all on one side, and so may be reduced. The optical permittivity is from r²SCAN in VASP.", "check_against_measurements": {"summary": "Barriers for holes were compared with 18 photoemission values from three groups, mostly of simple oxides on GaN. A change of insulator within one group's values was 0.63 eV off, against 1.03 eV for predicting no change, but among the metal oxides alone it was hardly better than predicting no change. Barriers for electrons failed the same check (1.6 eV off, no better than no change), and oxynitrides, the interface's own dipole and the other properties are unchecked.", "properties": {"barrier for holes": {"bar": "missed, with an error in a change of 0.63 eV, where 0.5 was allowed and predicting no change gives 1.03", "least_change_taken_as_resolved": "0.65 eV"}}, "failed": {"barrier for electrons": "an error in a change of 1.63 eV, against a bar of 0.50 and 1.60 for predicting no change"}}, "known_limit": "Against 12 measured cases on GaN and SiC, ten of this method's conduction edges were within about 0.8 eV, as often high as low. MgO's was about 3 eV too low, and that of an oxide of Al and Ti 1.5 eV too high. So a change in the barrier for electrons between insulators was no better than predicting none.", "caveats": ["By our own rule, a cell is partly crystallised if its cations' strongest Bragg peak is over half a perfect crystal's. Glassy ones have 0.15 to 0.4 of it, and some lie between.", "The hybrid's gaps of these glasses can miss those of real films by about 2 eV either way. Silica's is 9.9 eV against a measured 8.9 (Afanas'ev and Stesmans, 2000), and MgO's barriers on GaN are 2.3 eV for holes and 0.1 for electrons, against a measured 1.2 and 2.8 (Supardan and colleagues, 2019)."], "percent_of_stacks_with_a_gap": 80.0, "channel_gap_ev": 3.137, "values": {"electron_barrier_ev": -1.625, "hole_barrier_ev": 2.34, "insulator_gap_ev": 3.852, "density_g_cm3": 4.976, "optical_permittivity": 3.514}, "standard_errors_of_sampling": {"electron_barrier_ev": 0.186, "hole_barrier_ev": 0.202, "insulator_gap_ev": 0.105, "density_g_cm3": 0.045, "optical_permittivity": 0.033}, "tests_of_the_structures": {"stacks": {"calculated": 10, "passed": 10}, "cells_of_the_glass": {"calculated": 6, "passed": 5, "with_too_small_a_gap": 1}}, "definitions": "The barrier for holes is the channel's valence edge less the insulator's, and that for electrons is the insulator's conduction edge less the channel's. By our own rule, the glass's valence edge passes over one filled level for every 20 anions, which in oxides usually puts it 0.2 to 0.7 eV under the highest, and with nitrogen can put it further. Its conduction edge passes over up to as many empty levels that are spread over fewer than ten atoms.", "run_times": ["r²SCAN and HSE06 on the channel's crystal in our DFT code (8 atoms): 8 s on 16 vCPUs (Intel Xeon).", "melt, quench and vibrations of the glass with PET-MAD, 6 runs (118 atoms): 2,722 to 3,165 s each on 4 vCPUs (AMD EPYC).", "r²SCAN relaxation of the glass in our DFT code, 6 runs (118 atoms): 154 to 590 s each on 16 vCPUs (AMD EPYC, Intel Xeon).", "levels of the glass in our DFT code, once with HSE06 and twice with dielectric-dependent PBE0, 6 runs (118 atoms): 252 to 727 s each on 16 vCPUs (AMD EPYC).", "melt and quench of the insulator on the channel with PET-MAD, 10 runs (292 atoms): 660 to 3,371 s each on 16 vCPUs (AMD EPYC, Intel Xeon).", "r²SCAN relaxation of the stack in our DFT code, 10 runs (388 atoms): 188 to 518 s each on 16 vCPUs (AMD EPYC, Intel Xeon).", "r²SCAN bands of the glass on 2×2×2 k-points in our DFT code (118 atoms): 24 s on 16 vCPUs (AMD EPYC)."]}